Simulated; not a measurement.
{"formula": "C4HBr2NO2", "space_group": "P2_1/c", "property": "effective masses", "method": {"name": "r²SCAN+rVV10 without spin–orbit coupling or phonons, as the bare bands' conductivity masses, averaged over each edge's carriers at 300 K", "program": "The DFT code and BoltzTraP2 26.3.1", "known_error": "We have no test on crystals of molecules or on bands as narrow as its electrons', whose masses depend strongly on the functional, and whose real carriers often hop as small polarons."}, "notes": ["A carrier's mass is the harmonic mean over directions.", "The distance to the next band is the least at one k-point, among the states within 0.1 eV of the edge.", "Coordinates of k are in the reciprocal axes of the conventional cell.", "The remaining notes are on the crystal's structure and ground state.", "In a crystal of molecules, the gap in r²SCAN+rVV10 was typically 35 to 45% narrower than by G₀W₀ in our tests."], "values": {"electron_mass_mₑ": 6.5, "electron_masses_by_direction_mₑ": {"at 2° from the normal to the ab plane": 4.7, "along b": 4.8, "at 2° from a": 27}, "electron_density_of_states_mass_mₑ": 9.9, "effective_density_of_conduction_states_at_300_K_per_cm3": 7.8e+20, "conduction_bottom_at": "near k = (0.49, 0.32, 0.02)", "distance_to_the_next_conduction_band_eV": 0.0, "hole_mass_mₑ": 2.7, "hole_masses_by_direction_mₑ": {"along c": 1.4, "along b": 3.6, "normal to the bc plane": 11}, "hole_density_of_states_mass_mₑ": 4.4, "effective_density_of_valence_states_at_300_K_per_cm3": 2.3e+20, "valence_top_at": "zone-boundary point k = (0, 0.5, 0)", "distance_to_the_next_valence_band_eV": 0.0}, "structure": {"cell": {"a": 10.064, "b": 8.004, "c": 7.519, "beta": 98.07}, "sites": [["C", "4e", 0.1058, 0.0668, 0.3742], ["C", "4e", 0.2194, 0.5216, 0.9851], ["C", "4e", 0.2393, 0.2372, 0.0285], ["C", "4e", 0.2992, 0.0941, 0.5745], ["H", "4e", 0.0625, 0.1737, 0.848], ["O", "4e", 0.0129, 0.0059, 0.275], ["O", "4e", 0.2798, 0.1028, 0.0864], ["N", "4e", 0.1248, 0.2349, 0.407], ["Br", "4e", 0.2314, 0.7492, 0.4911], ["Br", "4e", 0.456, 0.0661, 0.7297]], "relaxed_in": "r²SCAN+rVV10", "starting_structure": "a measured one from the Crystallography Open Database"}, "ground_state": {"method": "r²SCAN+rVV10", "program": "dft", "energy_above_hull_meV_per_atom": 224, "magnetic_order": "none"}, "notes_on_the_results": {"notes": ["Two bands meet at the valence top, to within 5 meV.", "The remaining notes are on the crystal's structure and ground state.", "Its volume ends 6% smaller than in the measured structure from which it began. The calculation leaves out thermal and zero-point expansion."]}, "run_times": {"this_property": ["r²SCAN+rVV10 single point with band energies, 6 runs (40 atoms, 18 k-points): from 13 s (bands at 2 k-points) to 1.8 min (bands at 320 k-points) on 16 vCPUs (Intel Xeon), summing to 5.4 min.", "BoltzTraP2, band interpolation and Boltzmann transport (40 atoms, 8 bands, 479 irreducible k-points): 3 s on 4 vCPUs (AMD EPYC).", "Together these used 87 vCPU-minutes."]}}